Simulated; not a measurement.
{"formula": "Sr2LaBiO6", "space_group": "R-3", "property": "Seebeck coefficient against doping and temperature", "of": {"carriers": "holes"}, "method": {"name": "Boltzmann equation at a constant relaxation time, on HSE06's bands with spin–orbit coupling, as our own script fitted them to its levels and r²SCAN's", "program": "The DFT code and BoltzTraP2 26.3.1", "known_error": "In our only tests with gaps over 1 eV in r²SCAN, on three oxides and TiCoSb, whose gaps reach 2.2 eV, it fell short of all 14 measured coefficients, typically by a third."}, "notes": ["BoltzTraP2 interpolated the bands from 336 k-points that symmetry leaves distinct, and misses further points near the edges by about 2 meV.", "Each mass is that of one parabolic band with as many holes and the same conductivity or Seebeck coefficient.", "The values without an axis are for grains of all orientations side by side.", "While one sign of carrier conducts, the coefficient depends on how the relaxation time changes with energy, and not on its length. The second set of values has scattering in proportion to the density of states, which in doped crystals missed measurements by more, nearly always falling short, and sometimes had the wrong sign.", "Doping only moves the Fermi level in the static crystal's bands, which is crude at 10²¹ per cm³. Phonon drag and polarons are left out, and whether the crystal can be so doped or so heated isn't calculated.", "The remaining notes are on the crystal's structure and ground state.", "The gap in r²SCAN is typically 20 to 30% too narrow, by our tests."], "caution": "Some of these results are doubtful; see the notes after them.", "structure": {"cell": {"a": 6.171, "c": 14.701}, "sites": [["Sr", "6c", 0, 0, 0.2668], ["La", "3a", 0, 0, 0], ["Bi", "3b", 0, 0, 0.5], ["O", "18f", 0.0339, 0.4204, 0.251]], "relaxed_in": "r²SCAN", "starting_structure": "a calculated one from the Open Quantum Materials Database"}, "values": {"net_doping_per_cm3": [1e+18, 1e+19, 1e+20, 1e+21], "seebeck_coefficient_microvolt_per_K": {"300 K": [701, 503, 309, 136], "600 K": [796, 598, 400, 210], "900 K": [842, 644, 446, 250]}, "seebeck_coefficient_with_scattering_by_density_of_states_microvolt_per_K": {"300 K": [600, 403, 217, 69], "600 K": [720, 522, 326, 144], "900 K": [783, 584, 387, 196]}, "seebeck_coefficient_by_axis_microvolt_per_K": {"a": {"300 K": [702, 504, 310, 138], "600 K": [798, 600, 402, 212], "900 K": [844, 646, 448, 252]}, "c": {"300 K": [699, 501, 307, 133], "600 K": [792, 594, 396, 205], "900 K": [838, 639, 441, 246]}}, "conductivity_over_relaxation_time_1e18_per_ohm_m_s": {"300 K": [0.019, 0.19, 1.8, 16], "600 K": [0.013, 0.13, 1.3, 12], "900 K": [0.01, 0.1, 1.0, 9.4]}, "conductivity_over_relaxation_time_by_axis_1e18_per_ohm_m_s": {"a": {"300 K": [0.018, 0.18, 1.8, 16], "600 K": [0.013, 0.13, 1.3, 12], "900 K": [0.01, 0.1, 1.0, 9.5]}, "c": {"300 K": [0.019, 0.19, 1.9, 16], "600 K": [0.013, 0.13, 1.3, 12], "900 K": [0.0098, 0.098, 0.97, 9.1]}}, "fermi_level_below_the_valence_band_top_eV": {"300 K": [-0.13, -0.07, -0.01, 0.07], "600 K": [-0.35, -0.23, -0.11, 0.02], "900 K": [-0.59, -0.41, -0.23, -0.04]}, "conductivity_mass_in_electron_masses": {"300 K": [1.5, 1.5, 1.5, 1.8], "600 K": [2.1, 2.1, 2.2, 2.3], "900 K": [2.8, 2.8, 2.8, 3.0]}, "seebeck_mass_in_electron_masses": {"300 K": [5.0, 5.0, 5.1, 5.3], "600 K": [5.2, 5.2, 5.2, 5.2], "900 K": [5.0, 5.0, 5.0, 4.9]}, "highest_power_factor_over_relaxation_time_1e10_W_per_m_K2_s": {"300 K": 30, "600 K": 53, "900 K": 59}, "doping_at_that_power_factor_per_cm3": {"300 K": 8e+20, "600 K": 1e+21, "900 K": 1e+21}, "seebeck_coefficient_at_that_power_factor_microvolt_per_K": {"300 K": 151, "600 K": 210, "900 K": 250}, "gap_of_these_bands_eV": 3.76}, "ground_state": {"method": "r²SCAN", "program": "dft", "energy_above_hull_meV_per_atom": 20, "magnetic_order": "none"}, "notes_on_the_results": {"notes": ["The bands are r²SCAN's, corrected by a fit to HSE06's own levels at 71 k-points. Near the edges the fit misses a point that is left out of it by about 9 meV, on average.", "The bands have a gap of 3.76 eV, against a gap of 2.84 eV in r²SCAN with spin–orbit coupling. HSE06 places f bands only roughly, so these results would be unreliable if the narrow f bands of La lay near a band edge, which this calculation doesn't tell.", "Within 0.3 eV of their top, the valence bands have maxima at the zone-boundary point k = (0, 0, 1.5) (one valley), at the zone-boundary point k = (0.5, 0, 0.5) (3 valleys, 0.01 eV lower), at the zone-boundary point k = (0.5, 0, 0.5) (3 valleys, 0.15 eV lower) and at the zone-boundary point k = (0, 0, 1.5) (one valley, 0.15 eV lower). Here k is in the reciprocal axes of the conventional cell. Valleys with a barrier of under 15 meV between them count as one.", "The highest power factor is sought among the dopings of 10¹⁷ to 10²¹ per cm³ that give the coefficient the carriers' own sign, and leave the Fermi level within 0.5 eV of the gap. At 600 and 900 K it is still rising at one of those limits.", "The remaining notes are on the crystal's structure and ground state.", "The crystal lies 20 meV per atom above another structure of this formula, one from the Materials Project in space group P2_1/c."]}, "run_times": {"this_property": ["r²SCAN+SOC single point with band energies, 7 runs (10 atoms, 4×4×4 k-mesh): from 7 s (bands at 6 k-points) to 22 s (bands at 59 k-points) on 16 vCPUs (Intel Xeon), summing to 1.9 min.", "Gaussian-process model of a hybrid's correction to the bands, 4 runs: 1 to 3 s each on 4 vCPUs (Intel Xeon), summing to 9 s.", "HSE06+SOC single point with band energies, 3 runs (10 atoms, 3×3×3 k-mesh, light settings): from 44 s to 2.7 min (both of those: bands at 20 k-points) on 16 vCPUs, summing to 4.8 min.", "BoltzTraP2, band interpolation and Boltzmann transport (10 atoms, 10 bands, 336 irreducible k-points): 6 s on 4 vCPUs (Intel Xeon).", "BoltzTraP2, band interpolation and search for valleys (10 atoms, 10 bands, 336 irreducible k-points): 3 s on 4 vCPUs (Intel Xeon).", "Together these used 1.8 vCPU-hours."]}}